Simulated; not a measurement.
{"formula": "WCoP", "space_group": "Pnma", "property": "dilute substitutional solute", "of": {"solute": "Mn"}, "method": {"name": "r²SCAN supercell, relaxed in a fixed cell and corrected for its strain", "program": "dft", "known_error": "In pure non-magnetic metals, plain r²SCAN missed 22 measured heats of solution by 0.13 eV on average and up to 0.5, 32 changes of volume by 0.6 Å³ and up to 3.8, with transition metals' the worst, and 18 bindings with a vacancy by 0.07 eV and up to 0.2, and all three heats at saturation were 0.3 to 0.7 eV too high; no compound was checked."}, "notes": ["One atom of Mn took the place of one of W or Co or P in a supercell of 72 atoms that repeats every 9.6 Å, and the atoms were relaxed in the fixed cell. Each of three unlike sites was calculated.", "The values leave out spin–orbit coupling.", "The remaining notes are on the crystal's structure and ground state.", "r²SCAN puts the magnetic metals Cr, Fe and Co too low in energy beside many of their compounds, so one that has been made can seem unstable, most of all where that element is among its competing phases."], "caution": "Some of these results are doubtful; see the notes after them.", "structure": {"cell": {"a": 5.751, "b": 3.732, "c": 6.679}, "sites": [["W", "4c", 0.0333, 0.25, 0.1682], ["Co", "4c", 0.1396, 0.25, 0.569], ["P", "4c", 0.2681, 0.25, 0.8786]], "relaxed_in": "r²SCAN", "starting_structure": "a calculated one from the Materials Project"}, "values": {"replaces": "W", "heat_of_solution_from_its_element_eV": -0.66, "chemical_potential_of_the_replaced_atom_for_that_heat_from_its_element_eV": 0.0, "heat_of_solution_at_saturation_eV": 0.14, "change_of_volume_Å3_per_solute_atom": -0.8, "solute_moment_μB": 3.5}, "ground_state": {"method": "r²SCAN", "program": "dft", "energy_above_hull_meV_per_atom": 7, "magnetic_order": "none"}, "notes_on_the_results": {"notes": ["Its heat of solution on W is −0.66 eV, counted from antiferromagnetic δ-Mn (space group Im-3m, lower in r²SCAN than its usual form), so dissolving it gives off heat. That is for the growth of the host that favours the solute most, with a chemical potential, counted from the element at 0 K, of 0.00 eV for W, in equilibrium with elemental W. The heat would be −0.02 eV on Co and 1.24 eV on P, in the growth that favours each. At saturation the heat on W is 0.14 eV, with chemical potentials, counted from the elements at 0 K, of −0.80 eV for Mn and 0.00 eV for W, in equilibrium with elemental W, solid Co₂P (structure by analogy), solid WCoP₂ from OQMD and solid MnCoP from the Materials Project. That heat depends on how stable solid Co₂P and solid WCoP₂ really are, for which only a predicted structure was used. The higher the heat at saturation, the less dissolves.", "With the Mn on W, relaxing moves the nearest atoms: 5 P by 0.01 Å inwards; 6 Co by 0.01 Å inwards on average. The Mn ends 0.05 Å off the site, and as nearest neighbours has 5 P at 2.42 to 2.59 Å and 6 Co at 2.72 to 2.75 Å. By the cell's stress and the host's bulk modulus, each atom of Mn would shrink the crystal by 0.8 Å³, or 7% of a mean atom's volume. The Mn has a moment of 3.47 μB. A real solute's may fluctuate or be screened, which this calculation can't show, and its size and heat depend on it. The cell has a net moment of 4.92 μB, along the solute's. The host's largest moments, up to 0.29 μB, are on 4 Co at 2.7 Å from the solute's site.", "On Co the Mn would change the volume by +0.3 Å³, has next to no moment, and has 4 P at 2.16 to 2.30 Å.", "With the Mn on P, a check fails. It changes the moments of atoms over 5.0 Å away by up to 0.4 μB, so the supercell has left the crystal's magnetic state. That bears only on a much dearer site's figure.", "No site between the atoms was calculated. Each cell was relaxed again after the Mn had been pushed 0.3 Å off its place, so that no symmetry could hold it. That gained no more than 0.02 eV. A lower form may still have been missed. Zero-point motion and the entropy of vibrations are left out."]}, "run_times": {"this_property": ["Choice of a supercell: 2 s on 16 vCPUs (AMD EPYC).", "r²SCAN single point, 9 runs: from 49 s (12 atoms, 1,080 k-points) to 21 min (72 atoms, 180 k-points, spin-polarised) on 16 vCPUs (AMD EPYC), summing to 55 min.", "r²SCAN relaxation in a fixed cell, 13 runs (72 atoms, 18 k-points): from 52 s (4 steps) to 4.7 min (spin-polarised, 5 steps) on 16 vCPUs (AMD EPYC), summing to 32 min.", "Together these used 23 vCPU-hours.", "Its runs, timed or not, include those on the perfect crystal, but not any shared ones behind its elements' energies and its competing phases."]}}